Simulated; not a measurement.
{"material": "amorphous Ti₀.₈Al₀.₂O₁.₆₃N₀.₁₈ on GaN", "family": "amorphous insulators on GaN and silicon carbide", "design": {"channel": "GaN", "host": "Ti", "guest": "Al", "share": 0.2, "nitrogen": 0.1}, "what": "one cell of amorphous Ti₀.₈Al₀.₂O₁.₆₃N₀.₁₈", "formula": "Al8Ti32N8O64", "method": "Quenched from the melt with the learned potential PET-MAD, which also gave the vibrations, and relaxed with its cell in r²SCAN (our DFT code). The gap with vibrations is from one snapshot, so its difference from the gap at rest is noisy. A gap is at Γ. It passes over one filled level for every 20 anions, and up to as many empty ones that are spread over fewer than ten atoms. The optical permittivity is from r²SCAN in VASP.", "check_against_measurements": {"summary": "Barriers for holes were compared with 18 photoemission values from three groups, mostly of simple oxides on GaN. A change of insulator within one group's values was 0.63 eV off, against 1.03 eV for predicting no change, but among the metal oxides alone it was hardly better than predicting no change. Barriers for electrons failed the same check (1.6 eV off, no better than no change), and oxynitrides, the interface's own dipole and the other properties are unchecked.", "properties": {"barrier for holes": {"bar": "missed, with an error in a change of 0.63 eV, where 0.5 was allowed and predicting no change gives 1.03", "least_change_taken_as_resolved": "0.65 eV"}}, "failed": {"barrier for electrons": "an error in a change of 1.63 eV, against a bar of 0.50 and 1.60 for predicting no change"}}, "known_limit": "Against 12 measured cases on GaN and SiC, ten of this method's conduction edges were within about 0.8 eV, as often high as low. MgO's was about 3 eV too low, and that of an oxide of Al and Ti 1.5 eV too high. So a change in the barrier for electrons between insulators was no better than predicting none.", "caveats": ["By our own rule, a cell is partly crystallised if its cations' strongest Bragg peak is over half a perfect crystal's. Glassy ones have 0.15 to 0.4 of it, and some lie between.", "The hybrid's gaps of these glasses can miss those of real films by about 2 eV either way. Silica's is 9.9 eV against a measured 8.9 (Afanas'ev and Stesmans, 2000), and MgO's barriers on GaN are 2.3 eV for holes and 0.1 for electrons, against a measured 1.2 and 2.8 (Supardan and colleagues, 2019)."], "quench_ps": 14.1, "partly_crystallised": false, "gap_ev": {"r2scan": 2.797, "hse06": 3.888, "dielectric_dependent_pbe0": 4.359, "dielectric_dependent_pbe0_with_vibrations": 4.303}, "cations": {"Al": {"anions_around": 4.375, "median_bond_angstrom": 1.826}, "Ti": {"anions_around": 5.25, "median_bond_angstrom": 1.922}}, "largest_force_left_ev_angstrom": 0.059, "structure_from_learned_potential": {"lattice_angstrom": [[11.372, 0.0, 0.0], [0.0, 11.372, 0.0], [0.0, 0.0, 11.372]], "sites_fractional": [["O", 0.7652, 0.1706, 0.4607], ["O", 0.6243, 0.9998, 0.6043], ["O", 0.0041, 0.1891, 0.5969], ["O", 0.6733, 0.7722, 0.7364], ["Ti", 0.1916, 0.6975, 0.0346], ["Ti", 0.6627, 0.8001, 0.9086], ["Al", 0.227, 0.5709, 0.5166], ["Ti", 0.3342, 0.1737, 0.036], ["O", 0.9961, 0.8162, 0.1102], ["O", 0.8746, 0.8308, 0.6895], ["N", 0.1744, 0.8893, 0.2894], ["Ti", 0.9401, 0.5508, 0.4384], ["O", 0.7328, 0.409, 0.9681], ["O", 0.0457, 0.9179, 0.8058], ["O", 0.8031, 0.9165, 0.487], ["Ti", 0.3342, 0.4227, 0.9359], ["Al", 0.627, 0.8102, 0.3027], ["O", 0.8566, 0.0537, 0.7151], ["N", 0.3782, 0.5368, 0.2125], ["Ti", 0.0168, 0.3688, 0.9717], ["O", 0.8776, 0.4113, 0.5125], ["Ti", 0.5885, 0.3373, 0.9795], ["O", 0.5134, 0.8238, 0.9531], ["Ti", 0.6914, 0.4052, 0.6982], ["O", 0.0047, 0.7271, 0.3918], ["O", 0.8739, 0.0679, 0.9546], ["Ti", 0.2314, 0.4809, 0.1607], ["O", 0.5728, 0.7243, 0.421], ["O", 0.2777, 0.6727, 0.4048], ["O", 0.7757, 0.6328, 0.525], ["O", 0.7798, 0.0897, 0.1707], ["O", 0.2652, 0.2645, 0.6925], ["O", 0.1423, 0.0891, 0.7281], ["Ti", 0.8957, 0.2579, 0.4902], ["O", 0.4172, 0.6565, 0.8421], ["O", 0.9553, 0.2528, 0.3335], ["N", 0.7892, 0.7914, 0.2704], ["O", 0.9793, 0.2408, 0.8497], ["O", 0.5204, 0.7383, 0.2093], ["Ti", 0.8987, 0.8551, 0.3736], ["Ti", 0.9784, 0.77, 0.8185], ["Ti", 0.4646, 0.6495, 0.9895], ["O", 0.8357, 0.604, 0.093], ["Ti", 0.117, 0.2692, 0.7267], ["O", 0.3422, 0.4696, 0.5366], ["N", 0.2657, 0.5569, 0.0037], ["O", 0.4837, 0.2624, 0.5822], ["O", 0.0536, 0.0862, 0.1321], ["Ti", 0.0151, 0.0222, 0.6578], ["O", 0.9306, 0.4943, 0.2978], ["Ti", 0.0759, 0.5294, 0.7803], ["Ti", 0.796, 0.5529, 0.9465], ["Ti", 0.8448, 0.761, 0.1183], ["O", 0.1995, 0.9117, 0.0204], ["O", 0.5083, 0.6154, 0.6148], ["O", 0.9674, 0.9973, 0.317], ["O", 0.3427, 0.7581, 0.0512], ["Ti", 0.4434, 0.6482, 0.3202], ["Al", 0.1534, 0.7327, 0.3247], ["O", 0.226, 0.6138, 0.6685], ["Ti", 0.4842, 0.4113, 0.2402], ["Ti", 0.6874, 0.0267, 0.46], ["O", 0.4856, 0.4783, 0.9901], ["Al", 0.1158, 0.0005, 0.3918], ["O", 0.4406, 0.0394, 0.9995], ["O", 0.2161, 0.1366, 0.9431], ["O", 0.6121, 0.9607, 0.3399], ["Ti", 0.8382, 0.1735, 0.8228], ["O", 0.7858, 0.2763, 0.7113], ["N", 0.5396, 0.5077, 0.3654], ["O", 0.7343, 0.8703, 0.0507], ["Ti", 0.7997, 0.6783, 0.6755], ["Ti", 0.4289, 0.262, 0.7292], ["O", 0.161, 0.6481, 0.1896], ["O", 0.1029, 0.6905, 0.8893], ["Al", 0.373, 0.8946, 0.9775], ["O", 0.6583, 0.1726, 0.9429], ["O", 0.6299, 0.438, 0.5554], ["O", 0.2958, 0.3416, 0.0821], ["Ti", 0.467, 0.3873, 0.4836], ["Al", 0.6148, 0.5927, 0.4964], ["Ti", 0.2641, 0.2322, 0.3087], ["Al", 0.543, 0.0754, 0.8806], ["Ti", 0.1019, 0.9355, 0.1516], ["Ti", 0.3856, 0.5799, 0.7031], ["O", 0.8456, 0.7356, 0.9038], ["O", 0.5776, 0.3512, 0.7898], ["O", 0.9687, 0.6401, 0.7082], ["O", 0.6383, 0.6443, 0.9638], ["Ti", 0.9249, 0.1458, 0.2042], ["O", 0.0607, 0.9496, 0.5284], ["N", 0.9518, 0.4919, 0.8919], ["Ti", 0.7277, 0.933, 0.7045], ["N", 0.4094, 0.3092, 0.3462], ["N", 0.6687, 0.9711, 0.853], ["O", 0.4636, 0.1144, 0.7596], ["O", 0.3136, 0.9194, 0.8328], ["Al", 0.0063, 0.3768, 0.2301], ["O", 0.3737, 0.4349, 0.7766], ["O", 0.1626, 0.3603, 0.2749], ["O", 0.0904, 0.5287, 0.4675], ["O", 0.0696, 0.4531, 0.1003], ["Ti", 0.1851, 0.9956, 0.8617], ["O", 0.9375, 0.2853, 0.114], ["O", 0.7527, 0.5454, 0.7627], ["Ti", 0.7435, 0.0371, 0.0221], ["O", 0.0672, 0.4145, 0.6733], ["O", 0.192, 0.1325, 0.4053], ["O", 0.2986, 0.1343, 0.1866], ["O", 0.5697, 0.3153, 0.1333], ["O", 0.4298, 0.266, 0.9285], ["O", 0.1562, 0.3845, 0.875]]}, "structure_after_r2scan": {"lattice_angstrom": [[10.99, -0.017, 0.252], [-0.017, 11.583, -0.206], [0.252, -0.206, 11.501]], "sites_fractional": [["O", 0.7663, 0.1608, 0.4692], ["O", 0.6145, 0.9957, 0.6202], ["O", 0.0113, 0.1831, 0.5981], ["O", 0.6718, 0.7699, 0.737], ["Ti", 0.1765, 0.685, 0.0408], ["Ti", 0.6639, 0.8031, 0.9091], ["Al", 0.2258, 0.5704, 0.5174], ["Ti", 0.334, 0.1822, 0.0315], ["O", 0.0124, 0.807, 0.1076], ["O", 0.8836, 0.827, 0.6827], ["N", 0.1811, 0.8859, 0.289], ["Ti", 0.9323, 0.5437, 0.4481], ["O", 0.7402, 0.4141, 0.9639], ["O", 0.053, 0.9139, 0.8042], ["O", 0.7925, 0.913, 0.5022], ["Ti", 0.3315, 0.4199, 0.9301], ["Al", 0.6189, 0.8136, 0.3133], ["O", 0.8537, 0.0497, 0.7147], ["N", 0.3819, 0.5284, 0.216], ["Ti", 0.0098, 0.3786, 0.9716], ["O", 0.8709, 0.4072, 0.5279], ["Ti", 0.5892, 0.3473, 0.9662], ["O", 0.5086, 0.8226, 0.969], ["Ti", 0.7101, 0.4024, 0.6785], ["O", 0.0031, 0.7258, 0.398], ["O", 0.8824, 0.0675, 0.9432], ["Ti", 0.2298, 0.4802, 0.1658], ["O", 0.5744, 0.716, 0.4217], ["O", 0.2778, 0.6723, 0.4097], ["O", 0.7806, 0.6302, 0.5265], ["O", 0.7711, 0.0882, 0.1639], ["O", 0.2701, 0.261, 0.6919], ["O", 0.1369, 0.092, 0.7404], ["Ti", 0.8954, 0.252, 0.5057], ["O", 0.4105, 0.6593, 0.8378], ["O", 0.9485, 0.255, 0.3408], ["N", 0.787, 0.7982, 0.2745], ["O", 0.967, 0.2538, 0.8525], ["O", 0.5074, 0.7452, 0.2227], ["Ti", 0.8956, 0.8504, 0.386], ["Ti", 0.9893, 0.7652, 0.8097], ["Ti", 0.4508, 0.653, 0.9818], ["O", 0.827, 0.6179, 0.0862], ["Ti", 0.1154, 0.2633, 0.726], ["O", 0.3451, 0.4722, 0.5344], ["N", 0.2674, 0.5555, 0.007], ["O", 0.4913, 0.2593, 0.5719], ["O", 0.0458, 0.0839, 0.15], ["Ti", 0.0181, 0.0134, 0.6658], ["O", 0.9147, 0.4892, 0.308], ["Ti", 0.0814, 0.5241, 0.7741], ["Ti", 0.791, 0.5604, 0.9399], ["Ti", 0.8475, 0.7676, 0.1236], ["O", 0.2087, 0.9468, 0.0296], ["O", 0.5131, 0.6194, 0.6149], ["O", 0.9679, 0.9836, 0.3313], ["O", 0.319, 0.7645, 0.043], ["Ti", 0.4432, 0.644, 0.3243], ["Al", 0.1556, 0.7334, 0.3287], ["O", 0.2222, 0.6091, 0.6701], ["Ti", 0.4929, 0.4088, 0.2402], ["Ti", 0.6767, 0.0251, 0.4761], ["O", 0.4871, 0.4815, 0.9758], ["Al", 0.12, 0.9969, 0.3974], ["O", 0.4454, 0.0485, 0.994], ["O", 0.2132, 0.151, 0.9412], ["O", 0.5993, 0.9589, 0.3594], ["Ti", 0.8282, 0.1781, 0.8182], ["O", 0.797, 0.2648, 0.69], ["N", 0.5501, 0.5026, 0.363], ["O", 0.7483, 0.8702, 0.0436], ["Ti", 0.8039, 0.6771, 0.6798], ["Ti", 0.4395, 0.2626, 0.7225], ["O", 0.1597, 0.6405, 0.2001], ["O", 0.1044, 0.6913, 0.8909], ["Al", 0.3684, 0.9036, 0.9821], ["O", 0.6724, 0.1766, 0.9215], ["O", 0.6299, 0.4392, 0.5503], ["O", 0.2907, 0.3453, 0.0741], ["Ti", 0.4712, 0.3825, 0.4801], ["Al", 0.6194, 0.5895, 0.4932], ["Ti", 0.2603, 0.2345, 0.309], ["Al", 0.5476, 0.0775, 0.8725], ["Ti", 0.104, 0.9362, 0.1614], ["Ti", 0.3873, 0.5762, 0.7004], ["O", 0.8439, 0.7291, 0.8831], ["O", 0.593, 0.3503, 0.7767], ["O", 0.9777, 0.6368, 0.701], ["O", 0.6322, 0.647, 0.9527], ["Ti", 0.9128, 0.1555, 0.2081], ["O", 0.074, 0.9456, 0.5345], ["N", 0.9549, 0.5006, 0.8924], ["Ti", 0.7286, 0.9245, 0.6998], ["N", 0.4124, 0.3083, 0.3431], ["N", 0.6677, 0.9638, 0.8555], ["O", 0.4721, 0.1196, 0.7547], ["O", 0.317, 0.9265, 0.8363], ["Al", 0.9986, 0.3762, 0.2353], ["O", 0.3795, 0.4351, 0.7706], ["O", 0.1591, 0.3621, 0.2731], ["O", 0.0886, 0.5242, 0.4681], ["O", 0.0613, 0.4549, 0.1054], ["Ti", 0.1843, 0.0024, 0.87], ["O", 0.9307, 0.2854, 0.1209], ["O", 0.7575, 0.5403, 0.7556], ["Ti", 0.749, 0.0355, 0.0135], ["O", 0.0669, 0.4067, 0.6732], ["O", 0.1901, 0.132, 0.4017], ["O", 0.2982, 0.1457, 0.1818], ["O", 0.5672, 0.3168, 0.1163], ["O", 0.4322, 0.2713, 0.9172], ["O", 0.1552, 0.3878, 0.8727]]}, "run_times": ["r²SCAN and HSE06 on the channel's crystal in our DFT code (4 atoms): 11 s on 16 vCPUs (Intel Xeon).", "melt, quench and vibrations of the glass with PET-MAD, 6 runs (112 atoms): 1,138 to 1,196 s each on 4 vCPUs (Intel Xeon).", "r²SCAN relaxation of the glass in our DFT code, 6 runs (112 atoms): 337 to 763 s each on 16 vCPUs (AMD EPYC, Intel Xeon).", "levels of the glass in our DFT code, once with HSE06 and twice with dielectric-dependent PBE0, 6 runs (112 atoms): 339 to 1,018 s each on 16 vCPUs (AMD EPYC).", "melt and quench of the insulator on the channel with PET-MAD, 10 runs (289 atoms): 732 to 1,384 s each on 16 vCPUs (AMD EPYC, Intel Xeon).", "r²SCAN relaxation of the stack in our DFT code, 10 runs (379 atoms): 357 to 1,357 s each on 16 vCPUs (AMD EPYC, Intel Xeon)."]}